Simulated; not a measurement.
{"material": "amorphous Al₂Ca₂O₅ on Si", "family": "amorphous insulators on silicon, germanium and other cubic channels", "design": {"channel": "Si", "host": "Al", "guest": "Ca", "share": 0.5, "nitrogen": 0}, "what": "one periodic stack of amorphous Al₂Ca₂O₅ and Si(001), with two interfaces", "formula": "Al28Ca28O86Si88", "method": "A stack is periodic, with two abrupt interfaces on Si(001), and has no native oxide, interlayer, hydrogen or fixed charge. The insulator has just enough extra anions to take the electrons of the faces' cut bonds. The insulator was melted and quenched between the faces by the learned potential PET-MAD, with every mass set to 25 u, under restraints that keep the channel whole, its back bonds free of anions, the anions apart and the film unpolarised. Then r²SCAN relaxed it for up to about eight steps at one k-point, with the channel's inner planes held, and lined up the two sides by the potentials at their atoms. The insulator's edges are medians over 6 cells of the glass alone, which PET-MAD quenched and r²SCAN relaxed. They are from PBE0 with 1/ε∞ of exact exchange, in one snapshot of PET-MAD's zero-point and 300 K vibrations. The channel's edges are HSE06's at r²SCAN's lattice, with the valence edge raised as spin–orbit coupling raises r²SCAN's. The code is our DFT code, but for the channel's lattice and spin–orbit shift and the glass's ε∞, which are VASP's.", "check_against_measurements": {"summary": "This method failed its check, against internal photoemission from one group on 12 channels and photoemission from seven groups on silicon. Between channels, a change in the insulator's conduction edge over the channel's valence edge was 0.68 eV off (root mean square), where 0.5 was allowed and predicting no change gives 0.70. A change of insulator was 0.69 eV off for electrons, against 0.64, and 0.87 for holes, against 0.92. Without silica, both were about twice as far off as predicting no change. Against internal photoemission, the conduction edges of insulators other than silica lay 0.5 eV too low on silicon, on average, and 0.5 eV too high on germanium. Barriers for holes were 0.7 eV too high on average, and Al₂O₃'s and HfO₂'s on silicon 0.9 to 2.3 eV too high. Nine of the alloy channels weren't compared, SiGe among them. The channel's gap, which the barrier for electrons subtracts, is unchecked, as are the density, the permittivity and the bonds.", "properties": {}}, "caveats": ["The potential feels no long-range field, and it sets where the ions near the interface end up, and so the interface's dipole. Melting eight pairs again in r²SCAN moved their mean barriers by up to 0.7 eV, and the standard errors leave that out.", "A stack has a gap if r²SCAN gives it over 0.3 eV at its one k-point. The others are averaged in, and the mean is unsound if they are the majority.", "By our own rule, a cell is partly crystallised if its cations' strongest Bragg peak is over half a perfect crystal's. Glassy ones have 0.15 to 0.4 of it, and some lie between.", "The hybrid's gaps of these glasses can miss those of real films by about 2 eV either way. Silica's is 9.9 eV against a measured 8.9 (Afanas'ev and Stesmans, 2000)."], "against_photoemission": "This very pair wasn't compared. In the check's Al₂O₃ on Si, the insulator's conduction edge over the channel's valence edge is 1.37 eV below the median of 4 series of measurements (whose values span 0.6 eV), and the barrier for holes is 1.87 eV above the median of 6 series of measurements (whose values span 1.0 eV). In the check's Al₂Hf₂O₇ on Si, the insulator's conduction edge over the channel's valence edge is 0.76 eV below one group's measured value, and the barrier for holes is 1.77 eV above one group's measured value. In the check's AlLaO₃ on Si, the insulator's conduction edge over the channel's valence edge is within 0.1 eV of one group's measured value, and the barrier for holes is 0.36 eV above what follows from that group's gap of the insulator. This design may miss by another amount.", "this_stack": {"electron_barrier_ev": 1.613, "hole_barrier_ev": 3.619, "r2scan_gap_at_one_k_point_ev": 1.251}, "mean_of_all_stacks": {"electron_barrier_ev": 1.663, "hole_barrier_ev": 3.57, "percent_with_a_gap": 100.0}, "partly_crystallised": false, "strongest_bragg_peak_of_the_cations": 0.139, "mean_atom_of_the_channel_faces": {"bonds_to_insulator_anions": 2.0, "bonds_to_insulator_cations": 0.0, "bonds_along_the_face": 0.0, "share_with_under_four_bonds": 0.0}, "largest_force_left_ev_angstrom": 0.33, "quench_ps": 13.8, "structure_from_learned_potential": {"lattice_angstrom": [[10.88, 0.0, 0.0], [0.0, 10.88, 0.0], [0.0, 0.0, 32.384]], "sites_fractional": [["Si", 0.0249, 0.0336, 0.4185], ["Si", 0.2393, 0.2295, 0.4162], ["Si", 0.9905, 0.4808, 0.4163], ["Si", 0.281, 0.7736, 0.4222], ["Si", 0.4886, 0.9789, 0.4171], ["Si", 0.7766, 0.2813, 0.4274], ["Si", 0.5404, 0.5248, 0.424], ["Si", 0.7451, 0.7311, 0.42], ["Si", 0.1287, 0.3706, 0.3751], ["Si", 0.3803, 0.121, 0.3759], ["Si", 0.1287, 0.8762, 0.381], ["Si", 0.3854, 0.6255, 0.3807], ["Si", 0.635, 0.3784, 0.3805], ["Si", 0.8737, 0.1351, 0.3804], ["Si", 0.6324, 0.8704, 0.378], ["Si", 0.8788, 0.6225, 0.3766], ["Si", 0.9982, 0.2498, 0.3349], ["Si", 0.25, 0.9981, 0.3357], ["Si", 0.0039, 0.7527, 0.3372], ["Si", 0.2551, 0.5035, 0.3369], ["Si", 0.5053, 0.2541, 0.3373], ["Si", 0.753, 0.0035, 0.3375], ["Si", 0.5029, 0.7505, 0.3359], ["Si", 0.7514, 0.5006, 0.3353], ["Si", 0.125, 0.125, 0.294], ["Si", 0.375, 0.375, 0.294], ["Si", 0.125, 0.625, 0.294], ["Si", 0.375, 0.875, 0.294], ["Si", 0.625, 0.125, 0.294], ["Si", 0.875, 0.375, 0.294], ["Si", 0.625, 0.625, 0.294], ["Si", 0.875, 0.875, 0.294], ["Si", 0.0, 0.0, 0.252], ["Si", 0.25, 0.25, 0.252], ["Si", 0.0, 0.5, 0.252], ["Si", 0.25, 0.75, 0.252], ["Si", 0.5, 0.0, 0.252], ["Si", 0.75, 0.25, 0.252], ["Si", 0.5, 0.5, 0.252], ["Si", 0.75, 0.75, 0.252], ["Si", 0.125, 0.375, 0.21], ["Si", 0.375, 0.125, 0.21], ["Si", 0.125, 0.875, 0.21], ["Si", 0.375, 0.625, 0.21], ["Si", 0.625, 0.375, 0.21], ["Si", 0.875, 0.125, 0.21], ["Si", 0.625, 0.875, 0.21], ["Si", 0.875, 0.625, 0.21], ["Si", 0.0, 0.25, 0.168], ["Si", 0.25, 0.0, 0.168], ["Si", 0.0, 0.75, 0.168], ["Si", 0.25, 0.5, 0.168], ["Si", 0.5, 0.25, 0.168], ["Si", 0.75, 0.0, 0.168], ["Si", 0.5, 0.75, 0.168], ["Si", 0.75, 0.5, 0.168], ["Si", 0.125, 0.125, 0.126], ["Si", 0.375, 0.375, 0.126], ["Si", 0.125, 0.625, 0.126], ["Si", 0.375, 0.875, 0.126], ["Si", 0.625, 0.125, 0.126], ["Si", 0.875, 0.375, 0.126], ["Si", 0.625, 0.625, 0.126], ["Si", 0.875, 0.875, 0.126], ["Si", 0.9978, 0.0034, 0.0817], ["Si", 0.2496, 0.2511, 0.0824], ["Si", 0.9972, 0.5055, 0.0848], ["Si", 0.247, 0.7522, 0.0819], ["Si", 0.4982, 0.0018, 0.0846], ["Si", 0.7497, 0.2529, 0.085], ["Si", 0.4986, 0.501, 0.0817], ["Si", 0.7456, 0.755, 0.0827], ["Si", 0.1219, 0.383, 0.043], ["Si", 0.3799, 0.1268, 0.0408], ["Si", 0.1206, 0.8803, 0.0377], ["Si", 0.3748, 0.6285, 0.0386], ["Si", 0.6298, 0.374, 0.0412], ["Si", 0.8735, 0.1365, 0.0408], ["Si", 0.6179, 0.8798, 0.0406], ["Si", 0.8765, 0.6339, 0.0417], ["Si", 0.9794, 0.2856, 0.9996], ["Si", 0.2726, 0.986, 0.9989], ["Si", 0.0097, 0.736, 0.9939], ["Si", 0.2205, 0.5269, 0.0], ["Si", 0.5261, 0.2305, 0.9986], ["Si", 0.7304, 0.0257, 0.0019], ["Si", 0.4781, 0.7732, 0.9951], ["Si", 0.7697, 0.4924, 0.002], ["O", 0.0888, 0.1959, 0.8387], ["Ca", 0.2326, 0.937, 0.6197], ["Ca", 0.5003, 0.2573, 0.4819], ["O", 0.5371, 0.1156, 0.5346], ["O", 0.3679, 0.2788, 0.5482], ["Ca", 0.2084, 0.8664, 0.9102], ["Al", 0.7681, 0.8825, 0.6941], ["Al", 0.7013, 0.2982, 0.8788], ["O", 0.091, 0.3978, 0.889], ["O", 0.7672, 0.3827, 0.5654], ["O", 0.7705, 0.0201, 0.7273], ["O", 0.4476, 0.5704, 0.8186], ["O", 0.1924, 0.7465, 0.7517], ["Ca", 0.7264, 0.5689, 0.5361], ["O", 0.8845, 0.5291, 0.9066], ["Ca", 0.3506, 0.8283, 0.5232], ["O", 0.6726, 0.1491, 0.6069], ["Al", 0.6765, 0.4121, 0.7068], ["Ca", 0.835, 0.5593, 0.8157], ["O", 0.9522, 0.0745, 0.5822], ["O", 0.9376, 0.7054, 0.8491], ["O", 0.0247, 0.2983, 0.714], ["Al", 0.5983, 0.9856, 0.5086], ["O", 0.6303, 0.4332, 0.8987], ["Ca", 0.2778, 0.4976, 0.4654], ["Al", 0.7169, 0.5659, 0.9123], ["O", 0.844, 0.2738, 0.8986], ["O", 0.9265, 0.5944, 0.541], ["O", 0.4554, 0.7686, 0.7348], ["Al", 0.0873, 0.3571, 0.8328], ["O", 0.6629, 0.6915, 0.7895], ["O", 0.2515, 0.7198, 0.4679], ["Al", 0.4108, 0.9531, 0.8268], ["O", 0.5312, 0.7436, 0.9505], ["O", 0.0948, 0.2666, 0.5453], ["Ca", 0.1061, 0.5672, 0.6236], ["O", 0.7083, 0.5692, 0.9652], ["O", 0.6732, 0.6657, 0.8721], ["O", 0.9824, 0.8519, 0.5271], ["Ca", 0.8503, 0.2796, 0.7665], ["O", 0.0569, 0.0412, 0.737], ["Al", 0.9925, 0.6551, 0.896], ["Al", 0.3491, 0.4492, 0.6352], ["Ca", 0.5809, 0.0818, 0.7488], ["O", 0.1752, 0.1329, 0.6594], ["O", 0.5349, 0.0558, 0.8168], ["O", 0.2733, 0.0144, 0.5374], ["O", 0.2576, 0.4674, 0.9565], ["O", 0.1543, 0.6417, 0.898], ["O", 0.5832, 0.5394, 0.7163], ["O", 0.9336, 0.1163, 0.664], ["Al", 0.2179, 0.4943, 0.9056], ["O", 0.8123, 0.7842, 0.4606], ["O", 0.892, 0.3801, 0.4379], ["O", 0.384, 0.8799, 0.4332], ["O", 0.6924, 0.4053, 0.6512], ["O", 0.9505, 0.4019, 0.8098], ["Ca", 0.8994, 0.1064, 0.8583], ["O", 0.1342, 0.1311, 0.4323], ["Al", 0.803, 0.4531, 0.6137], ["O", 0.2917, 0.5918, 0.6553], ["Ca", 0.7303, 0.1562, 0.6699], ["O", 0.9682, 0.7676, 0.9423], ["O", 0.0271, 0.9916, 0.9023], ["Al", 0.0606, 0.1483, 0.6968], ["O", 0.5462, 0.0035, 0.6844], ["O", 0.9458, 0.4232, 0.6379], ["O", 0.3623, 0.8693, 0.985], ["O", 0.2868, 0.9845, 0.8603], ["Ca", 0.988, 0.4161, 0.5128], ["O", 0.3364, 0.9602, 0.7778], ["O", 0.8774, 0.395, 0.9807], ["O", 0.5462, 0.0353, 0.4588], ["O", 0.898, 0.8311, 0.7229], ["O", 0.6521, 0.7737, 0.6985], ["Ca", 0.555, 0.3121, 0.6002], ["Ca", 0.7772, 0.1694, 0.5506], ["Ca", 0.2092, 0.5489, 0.7471], ["Ca", 0.6003, 0.874, 0.9058], ["O", 0.267, 0.7462, 0.5827], ["O", 0.061, 0.5361, 0.4558], ["Al", 0.9149, 0.973, 0.7492], ["Ca", 0.0842, 0.6798, 0.5095], ["O", 0.0332, 0.2624, 0.9532], ["Ca", 0.0752, 0.7774, 0.6972], ["O", 0.7661, 0.6111, 0.6048], ["O", 0.3131, 0.8971, 0.689], ["O", 0.4652, 0.3026, 0.9603], ["O", 0.2158, 0.3984, 0.6077], ["Al", 0.5924, 0.6814, 0.7406], ["O", 0.7066, 0.2555, 0.8261], ["O", 0.0617, 0.5644, 0.6955], ["O", 0.2292, 0.0351, 0.9549], ["O", 0.7166, 0.2527, 0.4714], ["O", 0.6452, 0.6279, 0.4373], ["O", 0.9143, 0.9876, 0.8021], ["O", 0.4806, 0.7817, 0.636], ["Al", 0.3695, 0.4342, 0.827], ["O", 0.2139, 0.4377, 0.8105], ["O", 0.9682, 0.0012, 0.4633], ["O", 0.0325, 0.8622, 0.631], ["Al", 0.9323, 0.9938, 0.6286], ["Ca", 0.5827, 0.9648, 0.6045], ["O", 0.7887, 0.9168, 0.6404], ["Al", 0.3723, 0.6763, 0.6153], ["O", 0.1142, 0.6298, 0.987], ["Al", 0.8729, 0.9008, 0.4915], ["O", 0.5513, 0.2251, 0.8854], ["O", 0.6263, 0.1232, 0.9821], ["Al", 0.3123, 0.8439, 0.742], ["O", 0.4957, 0.8252, 0.8453], ["Al", 0.5537, 0.6791, 0.8327], ["Al", 0.4789, 0.8547, 0.6855], ["O", 0.7577, 0.988, 0.5141], ["Al", 0.2281, 0.3593, 0.554], ["O", 0.4407, 0.3034, 0.8088], ["Al", 0.3846, 0.1168, 0.5565], ["O", 0.3059, 0.2927, 0.4546], ["Ca", 0.0533, 0.2439, 0.6145], ["O", 0.8273, 0.4512, 0.7241], ["O", 0.3564, 0.4222, 0.884], ["O", 0.3991, 0.0669, 0.6074], ["Al", 0.9005, 0.9186, 0.9243], ["O", 0.6609, 0.2632, 0.7266], ["Ca", 0.162, 0.1577, 0.9064], ["Ca", 0.893, 0.7702, 0.5842], ["O", 0.1915, 0.4924, 0.5265], ["Ca", 0.1455, 0.0237, 0.8053], ["Ca", 0.6126, 0.6163, 0.6493], ["Al", 0.4848, 0.3563, 0.911], ["O", 0.5441, 0.8596, 0.5357], ["Ca", 0.7978, 0.8343, 0.8275], ["Al", 0.5456, 0.2082, 0.8305], ["O", 0.7878, 0.934, 0.8855], ["O", 0.4278, 0.328, 0.6553], ["Ca", 0.0794, 0.059, 0.5256], ["O", 0.8067, 0.9554, 0.9664], ["Ca", 0.3755, 0.1381, 0.6704], ["Al", 0.949, 0.3754, 0.9212], ["O", 0.4905, 0.4708, 0.4671], ["O", 0.4583, 0.5376, 0.6033], ["Al", 0.9632, 0.4374, 0.6946]]}, "structure_after_r2scan": {"lattice_angstrom": [[10.88, 0.0, 0.0], [0.0, 10.88, 0.0], [0.0, 0.0, 32.384]], "sites_fractional": [["Si", 0.0199, 0.0253, 0.419], ["Si", 0.2316, 0.2223, 0.4187], ["Si", 0.9841, 0.4793, 0.4172], ["Si", 0.2739, 0.7668, 0.4218], ["Si", 0.4802, 0.9727, 0.4181], ["Si", 0.7704, 0.2782, 0.4269], ["Si", 0.5305, 0.518, 0.4228], ["Si", 0.7349, 0.7239, 0.4202], ["Si", 0.125, 0.368, 0.377], ["Si", 0.3748, 0.1183, 0.3774], ["Si", 0.1256, 0.8728, 0.3808], ["Si", 0.3801, 0.6224, 0.3801], ["Si", 0.6307, 0.375, 0.3801], ["Si", 0.8708, 0.1312, 0.3814], ["Si", 0.6275, 0.8689, 0.3789], ["Si", 0.8746, 0.6213, 0.3773], ["Si", 0.9959, 0.2473, 0.3356], ["Si", 0.2478, 0.9959, 0.3357], ["Si", 0.0008, 0.75, 0.3369], ["Si", 0.2511, 0.4994, 0.337], ["Si", 0.5014, 0.2501, 0.3374], ["Si", 0.7504, 0.0011, 0.3377], ["Si", 0.5005, 0.7485, 0.3359], ["Si", 0.7492, 0.4985, 0.3353], ["Si", 0.125, 0.125, 0.294], ["Si", 0.375, 0.375, 0.294], ["Si", 0.125, 0.625, 0.294], ["Si", 0.375, 0.875, 0.294], ["Si", 0.625, 0.125, 0.294], ["Si", 0.875, 0.375, 0.294], ["Si", 0.625, 0.625, 0.294], ["Si", 0.875, 0.875, 0.294], ["Si", 0.0, 0.0, 0.252], ["Si", 0.25, 0.25, 0.252], ["Si", 0.0, 0.5, 0.252], ["Si", 0.25, 0.75, 0.252], ["Si", 0.5, 0.0, 0.252], ["Si", 0.75, 0.25, 0.252], ["Si", 0.5, 0.5, 0.252], ["Si", 0.75, 0.75, 0.252], ["Si", 0.125, 0.375, 0.21], ["Si", 0.375, 0.125, 0.21], ["Si", 0.125, 0.875, 0.21], ["Si", 0.375, 0.625, 0.21], ["Si", 0.625, 0.375, 0.21], ["Si", 0.875, 0.125, 0.21], ["Si", 0.625, 0.875, 0.21], ["Si", 0.875, 0.625, 0.21], ["Si", 0.0, 0.25, 0.168], ["Si", 0.25, 0.0, 0.168], ["Si", 0.0, 0.75, 0.168], ["Si", 0.25, 0.5, 0.168], ["Si", 0.5, 0.25, 0.168], ["Si", 0.75, 0.0, 0.168], ["Si", 0.5, 0.75, 0.168], ["Si", 0.75, 0.5, 0.168], ["Si", 0.125, 0.125, 0.126], ["Si", 0.375, 0.375, 0.126], ["Si", 0.125, 0.625, 0.126], ["Si", 0.375, 0.875, 0.126], ["Si", 0.625, 0.125, 0.126], ["Si", 0.875, 0.375, 0.126], ["Si", 0.625, 0.625, 0.126], ["Si", 0.875, 0.875, 0.126], ["Si", 0.9986, 0.0015, 0.0827], ["Si", 0.2505, 0.2502, 0.0829], ["Si", 0.9979, 0.504, 0.0846], ["Si", 0.2465, 0.7501, 0.0825], ["Si", 0.4982, 0.0013, 0.0846], ["Si", 0.7504, 0.2524, 0.0855], ["Si", 0.4994, 0.4994, 0.0826], ["Si", 0.7472, 0.7529, 0.0829], ["Si", 0.1223, 0.3791, 0.043], ["Si", 0.3779, 0.1259, 0.0407], ["Si", 0.1184, 0.8762, 0.0388], ["Si", 0.373, 0.6232, 0.04], ["Si", 0.6288, 0.3721, 0.042], ["Si", 0.8746, 0.1335, 0.0424], ["Si", 0.6184, 0.8765, 0.0416], ["Si", 0.8744, 0.629, 0.0411], ["Si", 0.9794, 0.2798, 0.0006], ["Si", 0.2694, 0.9818, 0.0006], ["Si", 0.0127, 0.729, 0.995], ["Si", 0.2223, 0.5205, 0.0], ["Si", 0.5286, 0.2267, 0.9999], ["Si", 0.7322, 0.0227, 0.0042], ["Si", 0.4748, 0.7692, 0.9986], ["Si", 0.7686, 0.485, 0.0017], ["O", 0.0636, 0.1808, 0.8364], ["Ca", 0.2132, 0.9237, 0.6116], ["Ca", 0.4951, 0.2505, 0.4814], ["O", 0.5282, 0.1088, 0.5359], ["O", 0.3547, 0.2643, 0.5516], ["Ca", 0.1949, 0.8509, 0.9142], ["Al", 0.7759, 0.8352, 0.695], ["Al", 0.7018, 0.2792, 0.8776], ["O", 0.088, 0.3831, 0.8872], ["O", 0.7316, 0.3634, 0.567], ["O", 0.7616, 0.9706, 0.7281], ["O", 0.4474, 0.5535, 0.8201], ["O", 0.1878, 0.6819, 0.7517], ["Ca", 0.7212, 0.5448, 0.5359], ["O", 0.8868, 0.5138, 0.9071], ["Ca", 0.3489, 0.8256, 0.517], ["O", 0.656, 0.1275, 0.6103], ["Al", 0.6566, 0.3831, 0.7091], ["Ca", 0.8738, 0.5769, 0.7797], ["O", 0.9433, 0.0527, 0.5841], ["O", 0.9358, 0.6709, 0.8404], ["O", 0.0127, 0.2768, 0.7126], ["Al", 0.5921, 0.9798, 0.5096], ["O", 0.6329, 0.4165, 0.8958], ["Ca", 0.2686, 0.4894, 0.465], ["Al", 0.7196, 0.5484, 0.9103], ["O", 0.8453, 0.2586, 0.8975], ["O", 0.9326, 0.5666, 0.5511], ["O", 0.4536, 0.7525, 0.7343], ["Al", 0.0829, 0.3407, 0.8314], ["O", 0.6598, 0.6727, 0.79], ["O", 0.2402, 0.7109, 0.4673], ["Al", 0.3943, 0.9272, 0.8299], ["O", 0.5239, 0.7297, 0.9545], ["O", 0.078, 0.2482, 0.5445], ["Ca", 0.0629, 0.5374, 0.6155], ["O", 0.7067, 0.5531, 0.9632], ["O", 0.6656, 0.6595, 0.8757], ["O", 0.9638, 0.832, 0.5287], ["Ca", 0.8505, 0.2608, 0.7688], ["O", 0.041, 0.0295, 0.741], ["Al", 0.9941, 0.6226, 0.8865], ["Al", 0.3161, 0.4392, 0.634], ["Ca", 0.5784, 0.0416, 0.7502], ["O", 0.1587, 0.1063, 0.6593], ["O", 0.5127, 0.0334, 0.8158], ["O", 0.2597, 0.0031, 0.5388], ["O", 0.2559, 0.4596, 0.9563], ["O", 0.1525, 0.6236, 0.8952], ["O", 0.5632, 0.5087, 0.7206], ["O", 0.9192, 0.0882, 0.6661], ["Al", 0.2189, 0.4774, 0.9047], ["O", 0.7954, 0.7708, 0.4629], ["O", 0.8847, 0.378, 0.4385], ["O", 0.3767, 0.8726, 0.4356], ["O", 0.6665, 0.3876, 0.6533], ["O", 0.9727, 0.4064, 0.7981], ["Ca", 0.8839, 0.0802, 0.8586], ["O", 0.1257, 0.1241, 0.4354], ["Al", 0.7734, 0.4317, 0.6146], ["O", 0.2464, 0.587, 0.6468], ["Ca", 0.7154, 0.1127, 0.6726], ["O", 0.9727, 0.7624, 0.9453], ["O", 0.0209, 0.9768, 0.9017], ["Al", 0.0465, 0.1236, 0.6976], ["O", 0.5163, 0.9812, 0.6861], ["O", 0.9166, 0.3925, 0.6369], ["O", 0.3634, 0.8687, 0.9876], ["O", 0.2759, 0.971, 0.8643], ["Ca", 0.9854, 0.4019, 0.51], ["O", 0.3072, 0.9091, 0.7843], ["O", 0.8762, 0.3859, 0.9821], ["O", 0.5353, 0.0281, 0.4607], ["O", 0.9122, 0.7958, 0.7238], ["O", 0.6663, 0.7237, 0.7001], ["Ca", 0.5321, 0.2916, 0.6028], ["Ca", 0.7622, 0.1548, 0.5543], ["Ca", 0.1637, 0.485, 0.7499], ["Ca", 0.5931, 0.848, 0.9077], ["O", 0.2603, 0.7409, 0.5741], ["O", 0.0495, 0.5334, 0.4582], ["Al", 0.9105, 0.939, 0.7508], ["Ca", 0.086, 0.6686, 0.5153], ["O", 0.0332, 0.254, 0.954], ["Ca", 0.0934, 0.7357, 0.6922], ["O", 0.7392, 0.59, 0.6045], ["O", 0.2793, 0.8587, 0.6952], ["O", 0.473, 0.2978, 0.9605], ["O", 0.1879, 0.3761, 0.6071], ["Al", 0.5838, 0.6547, 0.7416], ["O", 0.7107, 0.2144, 0.827], ["O", 0.0317, 0.5363, 0.6954], ["O", 0.2208, 0.0258, 0.9564], ["O", 0.7092, 0.2494, 0.4711], ["O", 0.6337, 0.6216, 0.4366], ["O", 0.9058, 0.9508, 0.804], ["O", 0.453, 0.7635, 0.6377], ["Al", 0.3747, 0.4151, 0.827], ["O", 0.22, 0.4038, 0.8117], ["O", 0.9628, 0.9816, 0.463], ["O", 0.0227, 0.8366, 0.6295], ["Al", 0.924, 0.9681, 0.6299], ["Ca", 0.5642, 0.9424, 0.6064], ["O", 0.7813, 0.8878, 0.6421], ["Al", 0.347, 0.6634, 0.6109], ["O", 0.1216, 0.6281, 0.9874], ["Al", 0.8621, 0.8874, 0.4917], ["O", 0.5521, 0.207, 0.8854], ["O", 0.6296, 0.1206, 0.9843], ["Al", 0.2975, 0.7938, 0.7476], ["O", 0.489, 0.8053, 0.8471], ["Al", 0.553, 0.6606, 0.8342], ["Al", 0.4387, 0.8392, 0.6861], ["O", 0.7514, 0.9825, 0.5139], ["Al", 0.2125, 0.3392, 0.5538], ["O", 0.4519, 0.2885, 0.8091], ["Al", 0.3744, 0.1037, 0.557], ["O", 0.2957, 0.2821, 0.4585], ["Ca", 0.0367, 0.2207, 0.6148], ["O", 0.81, 0.4277, 0.7255], ["O", 0.3571, 0.4037, 0.8842], ["O", 0.3859, 0.0529, 0.6081], ["Al", 0.8986, 0.9049, 0.9275], ["O", 0.6557, 0.2302, 0.7274], ["Ca", 0.1539, 0.1394, 0.9057], ["Ca", 0.8716, 0.752, 0.5852], ["O", 0.1832, 0.4738, 0.5267], ["Ca", 0.1279, 0.9994, 0.8089], ["Ca", 0.5847, 0.5918, 0.6513], ["Al", 0.4878, 0.341, 0.9101], ["O", 0.5373, 0.8559, 0.538], ["Ca", 0.788, 0.8025, 0.8326], ["Al", 0.5441, 0.1819, 0.8308], ["O", 0.7835, 0.9098, 0.8893], ["O", 0.3948, 0.3219, 0.6575], ["Ca", 0.0653, 0.0459, 0.5243], ["O", 0.8126, 0.9544, 0.9694], ["Ca", 0.3562, 0.128, 0.6708], ["Al", 0.9482, 0.3604, 0.9208], ["O", 0.4805, 0.4628, 0.4661], ["O", 0.4313, 0.5224, 0.604], ["Al", 0.9393, 0.4086, 0.6922]]}, "definitions": "The barrier for holes is the channel's valence edge less the insulator's, and that for electrons is the insulator's conduction edge less the channel's. By our own rule, the glass's valence edge passes over one filled level for every 20 anions, which in oxides usually puts it 0.2 to 0.7 eV under the highest, and with nitrogen can put it further. Its conduction edge passes over up to as many empty levels that are spread over fewer than ten atoms.", "run_times": ["r²SCAN and HSE06 on the channel's crystal in our DFT code (8 atoms): 26 s on 16 vCPUs (Intel Xeon).", "melt, quench and vibrations of the glass with PET-MAD, 6 runs (117 atoms): 2,950 to 3,845 s each on 4 vCPUs (AMD EPYC).", "r²SCAN relaxation of the glass in our DFT code, 6 runs (117 atoms): 93 to 807 s each on 16 vCPUs (AMD EPYC, Intel Xeon).", "levels of the glass in our DFT code, once with HSE06 and twice with dielectric-dependent PBE0, 6 runs (117 atoms): 237 to 385 s each on 16 vCPUs (AMD EPYC, Intel Xeon).", "melt and quench of the insulator on the channel with PET-MAD, 10 runs (230 atoms): 615 to 1,868 s each on 16 vCPUs (AMD EPYC, Intel Xeon).", "r²SCAN relaxation of the stack in our DFT code, 10 runs (230 atoms): 117 to 334 s each on 16 vCPUs (AMD EPYC, Intel Xeon)."]}